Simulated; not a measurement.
{"formula": "C10H12Cl2O4", "space_group": "P2_1/c", "property": "spin–orbit splittings at the band edges", "method": {"name": "r²SCAN with spin–orbit coupling", "program": "dft", "known_error": "In our tests on 11 semiconductors with no atom heavier than tellurium, r²SCAN's split-off energies were typically 5% under the measured ones (in Carrier and Wei, arXiv:cond-mat/0403409), while its gaps are usually too narrow, and its spin splittings have had only one test against measurement (Sakano et al., arXiv:1205.3005)."}, "notes": ["The bands, and so the gap, were made self-consistent with spin–orbit coupling, with no atom moved.", "The crystal has an inversion, which with time reversal keeps every level twofold, so no band's spins are split.", "Coordinates of k are in the reciprocal axes of the conventional cell.", "The remaining notes are on the crystal's structure and ground state.", "In a crystal of molecules, the gap in r²SCAN+rVV10 was typically 35 to 45% narrower than by G₀W₀ in our tests."], "values": {"r²SCAN_gap_without_the_coupling_eV": 2.77, "r²SCAN_gap_with_the_coupling_eV": 2.77, "valence_top_at": "Γ", "conduction_bottom_at": "zone-boundary point k = (0.5, 0, 0)", "valence_spin_splitting_meV": 0, "valence_spin_splitting_coefficient_α_eV_Å": 0, "conduction_spin_splitting_meV": 0, "conduction_spin_splitting_coefficient_α_eV_Å": 0}, "structure": {"cell": {"a": 13.525, "b": 5.362, "c": 7.751, "beta": 98.11}, "sites": [["C", "4e", 0.0134, 0.1179, 0.0415], ["C", "4e", 0.0917, 0.1602, 0.1665], ["C", "4e", 0.1648, 0.5269, 0.7408], ["C", "4e", 0.3105, 0.5854, 0.942], ["C", "4e", 0.3589, 0.0279, 0.6089], ["H", "4e", 0.0344, 0.7747, 0.5014], ["H", "4e", 0.1048, 0.1526, 0.7173], ["H", "4e", 0.2786, 0.7655, 0.9692], ["H", "4e", 0.3055, 0.0708, 0.6971], ["H", "4e", 0.3638, 0.6111, 0.8502], ["H", "4e", 0.4169, 0.5955, 0.172], ["O", "4e", 0.1679, 0.7463, 0.7013], ["O", "4e", 0.2323, 0.0782, 0.3642], ["Cl", "4e", 0.4212, 0.1833, 0.0708]], "relaxed_in": "r²SCAN+rVV10", "starting_structure": "a measured one from the Crystallography Open Database"}, "ground_state": {"method": "r²SCAN+rVV10", "program": "dft", "energy_above_hull_meV_per_atom": 247, "magnetic_order": "none"}, "notes_on_the_results": {"notes": ["Without the coupling, neither edge is a threefold level that lies clear of the other bands, so no split-off energy is given.", "The remaining notes are on the crystal's structure and ground state.", "Its volume ends 7% smaller than in the measured structure from which it began. The calculation leaves out thermal and zero-point expansion."]}, "run_times": {"this_property": ["r²SCAN single point, 2 runs (56 atoms): 6 s (18 k-points) and 14 s (80 k-points) on 16 vCPUs (AMD EPYC).", "r²SCAN single point with band energies, 2 runs (56 atoms, 18 k-points): 8 s (bands at 22 k-points) and 16 s (bands at 72 k-points) on 16 vCPUs (AMD EPYC).", "r²SCAN+SOC single point with band energies (56 atoms, 18 k-points, with a search for the band edges over many further k-points): 15 s on 16 vCPUs (AMD EPYC).", "Together these used 16 vCPU-minutes."]}}